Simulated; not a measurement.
{"formula": "Ba3CaO4", "space_group": "Amm2", "property": "spontaneous polarisation and its reversal", "method": {"name": "r²SCAN, by the Berry phase along a path from a relaxed non-polar structure, at 0 K", "program": "The DFT code, with our own scripts for that structure, the path, the branch and the barrier", "known_error": "In our tests on 22 ferroelectric phases, the polarisation at 0 K was typically 28% from the one measured at finite temperature and usually too high, by half or more in all five with barriers under 5 meV per atom. At worst it was 6.6 times the measured one in SrBi₂Ta₂O₉ and 3.5 times in Sn₂P₂S₆, or 1.9 and 2.3 times other published values, which we took up only after seeing those misses. No measurement tests the barrier or the field."}, "notes": ["The polarisation is the change from the reference, a non-polar structure halfway to the reversed crystal, on the one branch that the Berry phase follows over 5 points of a path from there to the crystal, which are interpolated and not relaxed. It is the charge that this route carries, and one that moves other atoms, or turns whole molecules, can give another size or the opposite sign.", "The reference was relaxed with its symmetry held, and is given with its own axes, origin and order of sites.", "The shifts of the crystal's sites run from the reference to the crystal, and are measured from the mean of the O atoms.", "The reference is the top of the path. Another route could be easier.", "The ideal field comes from the path's steepest slope of the energy against the polarisation, with the whole crystal turning over at once. Real crystals switch at far lower fields, by moving the walls between domains, if they don't break down first.", "Of two far references that were found, DFT was given only the one that a learned potential, PET-OMat, chose after relaxing each itself. No value here is the potential's.", "References were sought only in the crystal's primitive cell. An antipolar order that needs a larger cell wasn't tried, and could lie far lower, even below the crystal.", "The remaining notes are on the crystal's structure and ground state.", "The gap in r²SCAN is typically 20 to 30% too narrow, by our tests."], "caution": "Some of these results are doubtful; see the notes after them.", "structure": {"cell": {"a": 5.317, "b": 7.775, "c": 7.768}, "sites": [["Ba", "2a", 0, 0, 0], ["Ba", "4e", 0.5, 0.2499, 0.246], ["Ca", "2a", 0, 0, 0.4725], ["O", "2b", 0.5, 0, 0.5049], ["O", "2b", 0.5, 0, 0.9955], ["O", "4d", 0, 0.2205, 0.2879]], "relaxed_in": "r²SCAN", "starting_structure": "a calculated one from the Open Quantum Materials Database"}, "values": {"spontaneous_polarisation_μC_per_cm2": 19.4, "switching_barrier_upper_bound_meV_per_atom": 30.9, "polar_well_depth_upper_bound_meV_per_atom": 30.9, "ideal_switching_field_upper_bound_MV_per_cm": 19.7, "its_components_along_the_axes_μC_per_cm2": {"c": -19.4}, "quanta_between_branches_μC_per_cm2": {"c": 77.5}, "shifts_along_the_polarisation_Å": {"Ba1": 0.15, "Ba2": 0.18, "Ca": 0.36, "O1": 0.11, "O2": 0.18, "O3": -0.15}, "reference_band_gap_eV": 2.45, "reference_energy_above_the_crystal_meV_per_atom": 30.9, "reference_structure": {"space_group": "Pm-3m", "cell": {"a": 5.407}, "sites": [["Ba", "3c", 0, 0.5, 0.5], ["Ca", "1a", 0, 0, 0], ["O", "1b", 0.5, 0.5, 0.5], ["O", "3d", 0.5, 0, 0]]}}, "ground_state": {"method": "r²SCAN", "program": "dft", "energy_above_hull_meV_per_atom": 103, "magnetic_order": "none"}, "notes_on_the_results": {"notes": ["Those differ slightly, which adds to the error of any difference between the runs, and can by itself fail a check.", "The path has a gap at every point that was calculated.", "The search went on to far references, which take a large shear, or a shift of over 1.2 Å for some atom or 0.56 Å as a root mean square. Their paths' values are printed only for comparison, since a real crystal may well not switch by so long a route.", "A far one, in space group Cmmm, lies 394 meV per atom above the crystal. Its unrelaxed path's barrier is 394 meV per atom, and it carries 58.1 μC/cm²."]}, "run_times": {"this_property": ["r²SCAN relaxation, 4 runs (8 atoms): from 7 s (75 k-points, 2 steps) to 11 s (54 k-points, 9 steps) on 4 vCPUs (AMD EPYC), summing to 37 s.", "r²SCAN single point with band energies, 4 runs (8 atoms): from 5 s (54 k-points, bands at 3 k-points) to 10 s (75 k-points, bands at 70 k-points) on 4 vCPUs (AMD EPYC), summing to 28 s.", "r²SCAN single point with Berry-phase polarisation (8 atoms, 252 k-points): 17 s on 4 vCPUs (AMD EPYC).", "r²SCAN single point with Berry-phase polarisation, 13 runs (8 atoms, 252 k-points): 9 to 12 s each on 4 vCPUs (AMD EPYC), summing to 2.4 min.", "The learned potential PET-OMat, screening of polarisation-switching paths (8 atoms, 2 paths): 19 s on 4 vCPUs (AMD EPYC).", "r²SCAN single point (8 atoms, 240 k-points): 8 s on 4 vCPUs (AMD EPYC).", "Together these used 17 vCPU-minutes."]}}